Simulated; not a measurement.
{"formula": "K2ScIO6", "space_group": "R-3m", "property": "band gap", "method": {"name": "HSE06, without phonons or spin–orbit coupling, but for the values that name the coupling", "program": "dft", "known_error": "In our tests on 150 semiconductors to which it gave 1 to 4 eV, HSE06 missed the measured gap by 0.3 eV on average, and was up to about 1 eV too narrow in ionic ones."}, "notes": ["The change that spin–orbit coupling makes to the gap is from HSE06 made self-consistent with it."], "caution": "The crystal's structure or ground state is in some doubt; see the notes after the results.", "values": {"band_gap_eV": 3.9, "gap_type": "direct", "valence_top_at": "Γ", "conduction_bottom_at": "Γ", "least_direct_gap_eV": 3.9, "band_gap_with_spin_orbit_eV": 3.91, "least_direct_gap_with_spin_orbit_eV": 3.91}, "structure": {"cell": {"a": 5.845, "c": 28.657}, "sites": [["K", "6c", 0, 0, 0.1323], ["K", "6c", 0, 0, 0.2733], ["Sc", "6c", 0, 0, 0.4022], ["I", "3a", 0, 0, 0], ["I", "3b", 0, 0, 0.5], ["O", "18h", 0.1455, 0.8545, 0.4592], ["O", "18h", 0.1522, 0.8478, 0.0374]], "relaxed_in": "r²SCAN", "starting_structure": "a calculated one from the Alexandria database"}, "ground_state": {"method": "r²SCAN", "program": "dft", "energy_above_hull_meV_per_atom": 30, "band_gap_eV": 2.71, "band_gap_with_spin_orbit_eV": 2.71, "magnetic_order": "none"}, "notes_on_the_results": {"notes": ["The remaining notes are on the crystal's structure and ground state.", "The crystal lies 30 meV per atom above another structure of this formula, one from our own calculations in space group Fm-3m."]}, "run_times": {"this_property": ["HSE06 single point, 2 runs (20 atoms): 11 s (16 k-points) and 24 s (32 k-points) on 16 vCPUs (Intel Xeon).", "HSE06+SOC single point (20 atoms, 16 k-points): 1.9 min on 16 vCPUs (Intel Xeon).", "Together these used 41 vCPU-minutes."]}}